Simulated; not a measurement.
{"formula": "(NH4)2SrFe(CN)6", "space_group": "P2_1/c", "property": "band gap", "method": {"name": "HSE06, without phonons or spin–orbit coupling, but for the values that name the coupling", "program": "dft", "known_error": "In our tests on eight compounds of Cr, Fe, Co or Ni without moments, HSE06's gap was always wider than the measured one, by 0.5 to 2.3 eV, about as much as it lay above plain r²SCAN's."}, "notes": ["If this gap lies between the filled and the empty d levels of Fe, HSE06 may overstate it, since in pyrite it sets such levels over 1 eV farther apart than GW does (Zhang and Jiang, 2021, Front. Chem. 9, 747972).", "Coordinates of k are in the reciprocal axes of the conventional cell."], "structure": {"cell": {"a": 7.386, "b": 7.401, "c": 13.087, "beta": 124.45}, "sites": [["Sr", "2a", 0, 0, 0], ["Fe", "2d", 0.5, 0, 0.5], ["C", "4e", 0.2775, 0.0268, 0.3326], ["C", "4e", 0.305, 0.6179, 0.0265], ["C", "4e", 0.4167, 0.2207, 0.5322], ["N", "4e", 0.1352, 0.0502, 0.2281], ["N", "4e", 0.1843, 0.6867, 0.0458], ["N", "4e", 0.238, 0.0369, 0.7499], ["N", "4e", 0.3627, 0.1423, 0.0523], ["H", "4e", 0.1174, 0.0003, 0.7627], ["H", "4e", 0.2075, 0.5255, 0.171], ["H", "4e", 0.2333, 0.1748, 0.7408], ["H", "4e", 0.389, -0.0058, 0.8254]], "relaxed_in": "r²SCAN+rVV10", "starting_structure": "a measured one from the Crystallography Open Database"}, "values": {"band_gap_eV": 5.91, "gap_type": "indirect", "valence_top_at": "zone-boundary point k = (0.5, 0.5, −0.5)", "conduction_bottom_at": "Γ", "least_direct_gap_eV": 5.96, "least_direct_gap_at": "Γ", "band_gap_with_spin_orbit_eV": 5.9}, "ground_state": {"method": "r²SCAN+rVV10", "program": "dft", "energy_above_hull_meV_per_atom": 107, "band_gap_eV": 4.68, "magnetic_order": "none"}, "notes_on_the_results": {"notes": ["The gap with spin–orbit coupling is HSE06's, less the 0.01 eV that the coupling takes from the gap in r²SCAN on this structure."]}, "run_times": {"this_property": ["HSE06 single point with band energies (48 atoms, 8 k-points, bands at 6 k-points): 50 s on 16 vCPUs (AMD EPYC).", "r²SCAN single point, 2 runs (48 atoms): 7 s (18 k-points) and 17 s (72 k-points) on 16 vCPUs (AMD EPYC).", "r²SCAN single point with band energies, 3 runs (48 atoms, 18 k-points): from 10 s (bands at 15 k-points) to 15 s (bands at 54 k-points) on 16 vCPUs (AMD EPYC), summing to 38 s.", "r²SCAN+SOC single point with band energies (48 atoms, 18 k-points, with a search for the band edges over many further k-points): 47 s on 16 vCPUs (AMD EPYC).", "Together these used 42 vCPU-minutes.", "Of these, the runs added for a study of the band edges with spin–orbit coupling (methods run: r²SCAN, r²SCAN+SOC) used 29 vCPU-minutes.", "A calculation may also rest on runs that weren't added for it."]}}